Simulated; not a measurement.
{"formula": "Nb4AlC3", "space_group": "P6_3/mmc", "property": "the elastic constants, and the bulk, shear and Young's moduli, in a hybrid", "method": {"name": "small strains in a hybrid, starting from the crystal as relaxed in HSEsol", "program": "dft", "run_in": "HSEsol", "as_run": ["The DFT code strained the relaxed crystal in HSEsol. Its stresses are corrected for a coarse k-mesh by runs of r²SCAN. r²SCAN has next to no gap there, so that correction is rough."], "in_general": "The crystal is strained slightly along each independent direction, in the hybrid that relaxed it and its own magnetic order. Each cell's atoms are relaxed on a coarse k-mesh, and r²SCAN's change of stress on a fine one corrects for that, except in a magnetic or correlated insulator, or where a strain nearly closes r²SCAN's gap. The moduli are Hill's means at 0 K. The DFT code relaxes the crystal and each strained cell's atoms, and gives the stresses. Our own scripts combine them and fit the constants.", "caveats": ["Those differ slightly, which adds to the error of any difference between the runs, and can by itself fail a check."]}, "caution": "Some of these results are doubtful; see the notes after them.", "values": {"bulk_modulus_in_GPa": 246, "shear_modulus_in_GPa": 169, "Young's_modulus_in_GPa": 413}, "structure": {"cell": {"a": 3.111, "c": 24.005}, "sites": [["Nb", "4e", 0, 0, 0.1568], ["Nb", "4f", "1/3", "2/3", 0.0552], ["Al", "2c", "1/3", "2/3", 0.25], ["C", "2a", 0, 0, 0], ["C", "4f", "1/3", "2/3", 0.6082]], "relaxed_in": "HSEsol", "starting_structure": "a calculated one from the Materials Project"}, "notes_on_the_results": {"notes": ["The DFT code strained the relaxed crystal in HSEsol. Its stresses are corrected for a coarse k-mesh by runs of r²SCAN. r²SCAN has next to no gap there, so that correction is rough.", "Elastic constants in GPa (atoms relaxed under strains of about 2%, x along a and y in the plane of a and b): C₁₁ = 487, C₁₂ = 140, C₁₃ = 147, C₃₃ = 385, C₄₄ = 186.", "A polycrystal, by Hill's mean: bulk modulus 246 GPa, shear modulus 169 GPa, Young's modulus 413 GPa, Poisson's ratio 0.22.", "A strain moves atoms by up to 0.06 Å, so a constant may depend on the strain's size.", "With 162 k-points on the coarse mesh in place of 64, the bulk and shear moduli are 246 and 168 GPa, and single strains' stiffnesses move by up to 2%.", "Held at the hybrid's lattice and not its own, and with its atoms relaxed, r²SCAN gives a bulk modulus of 259 GPa and a shear modulus of 166 GPa."], "on_the_method": {"caveats": ["With 162 k-points on the coarse mesh in place of 64, the bulk and shear moduli are 246 and 168 GPa, and single strains' stiffnesses move by up to 2%."]}}, "run_times": {"this_calculation": ["r²SCAN relaxation in a fixed cell for the elastic constants, 5 runs (16 atoms, 972 k-points): from 33 s to 3.3 min (both of those: 6 steps) on 16 vCPUs, summing to 7.6 min.", "HSEsol relaxation in a fixed cell for the elastic constants, 4 runs (16 atoms, 64 k-points): from 2.0 min (6 steps) to 4.1 min (5 steps) on 16 vCPUs, summing to 12 min.", "r²SCAN single point for the elastic constants, 8 runs (16 atoms): from 5 s (64 k-points) to 13 s (162 k-points) on 4 vCPUs (AMD EPYC), summing to 66 s.", "r²SCAN single point for the elastic constants, 4 runs (16 atoms, 972 k-points): 4 to 12 s each on 16 vCPUs (AMD EPYC), summing to 32 s.", "HSEsol single point for the elastic constants, 4 runs (16 atoms, 162 k-points): 48 s to 3.4 min each on 16 vCPUs (AMD EPYC), summing to 7.9 min.", "Together these used 7.6 vCPU-hours."]}}